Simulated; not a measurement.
{"formula": "NaAgFeCl5", "space_group": "C2/c", "property": "relaxed structure and formation energy", "method": {"name": "r²SCAN+U+rVV10 (U = 2.5 eV on Fe)", "program": "dft", "known_error": "On oxides and halides with a U in our tests, it missed measured formation enthalpies by 0.03 eV per atom and volumes by 2% on average. Its competing phases and elements may have used any of our builds. Put on one zero, their energies agreed within 0.13 meV per atom in nine of ten, but about one magnetic run in fifty ended in another state."}, "notes": ["A learned potential took the relaxation's first steps, and DFT finished it. No distortion of lower symmetry was looked for, except any that an order of spins or orbitals brings, so the crystal may be unstable against one.", "The hull is built from a list of measured and predicted phases of these elements, in the same method. Most of those were relaxed by a learned potential and then loosely by DFT, which in a few left the potential's cell as it was.", "The energies of the metals with a U, and of O₂, F₂ and Cl₂, each have a shift that is fitted to measured formation enthalpies.", "A label such as Cl1 counts that element's sites, in the structure's order.", "The formation energy is relative to bcc Na, fcc Ag, Fe's fitted energy and Cl₂'s fitted energy.", "Our list of phases has no other structure of this formula, so none was compared.", "Its gap is called direct or indirect in the zone of the magnetic cell, which is twice as large as the crystal's primitive cell and folds its bands.", "In our tests on five chlorides and bromides, the gap in r²SCAN with a U was up to 1.5 eV too narrow.", "r²SCAN+U+rVV10 can choose the wrong magnetic order, or give one to a crystal that really has none."], "structure": {"cell": {"a": 9.305, "b": 10.497, "c": 9.336, "beta": 115.14}, "sites": [["Na", "4a", 0, 0, 0], ["Ag", "4e", 0, 0.3446, 0.25], ["Fe", "4e", 0, 0.6583, 0.25], ["Cl", "4e", 0, 0.1139, 0.25], ["Cl", "8f", 0.1373, 0.2229, 0.6601], ["Cl", "8f", 0.1629, 0.4685, 0.9433]], "relaxed_in": "r²SCAN+U+rVV10 (U = 2.5 eV on Fe)", "before_relaxation": {"source": "a calculated one from the Alexandria database", "space_group": "C2/c", "cell": {"a": 10.135, "b": 10.462, "c": 9.961, "beta": 116.28}, "sites": [["Na", "4a", 0, 0, 0], ["Ag", "4e", 0, 0.34, 0.25], ["Fe", "4e", 0, 0.6463, 0.25], ["Cl", "4e", 0, 0.1087, 0.25], ["Cl", "8f", 0.1149, 0.2349, 0.6539], ["Cl", "8f", 0.1644, 0.4794, 0.9283]]}}, "values": {"formation_energy_eV_per_atom": -1.133, "energy_above_hull_meV_per_atom": 71, "band_gap_eV": 1.84, "gap_is_direct": false, "least_direct_gap_eV": 1.85, "density_g_per_cm3": 2.93, "volume_Å3_per_atom": 25.8, "magnetic_order": "antiferromagnetic", "kind_of_order_is_decided_in_this_method": true, "net_moment_μB_per_formula_unit": 0.0, "dimensions_of_bonding": 3, "is_polar": false, "nearest_neighbours_Å": {"Fe–Cl": 2.19, "Ag–Cl": 2.42, "Na–Cl": 2.62}, "neighbours": {"Na": "6 Cl (2 at 2.62, 2 at 2.78 and 2 at 2.97 Å) [NaCl₆ octahedron, uneven bonds, angles 78 to 102°]", "Ag": "5 Cl (1 at 2.42, 2 at 2.66 and 2 at 3.19 Å) [2 more Cl at 3.71 Å]", "Fe": "4 Cl (2 at 2.19 and 2 at 2.24 Å) [FeCl₄ tetrahedron]", "Cl1": "1 Ag at 2.42 Å and 2 Na at 2.62 Å", "Cl2": "1 Fe at 2.19 Å, 1 Na at 2.78 Å and 1 Ag at 3.19 Å", "Cl3": "1 Fe at 2.24 Å, 1 Ag at 2.66 Å and 1 Na at 2.97 Å"}, "shortest_distances_of_other_pairs_Å": {"Ag–Fe": 3.29}, "lowest_mixture_of_other_formulas": [{"formula": "FeCl3", "space_group": "R-3", "share_of_atoms": 0.5, "formation_energy_eV_per_atom": -1.054, "structure_is_from": "the Materials Project"}, {"formula": "AgCl", "space_group": "Fm-3m", "share_of_atoms": 0.25, "formation_energy_eV_per_atom": -0.617, "structure_is_from": "the Materials Project"}, {"formula": "NaCl", "space_group": "Fm-3m", "share_of_atoms": 0.25, "formation_energy_eV_per_atom": -2.091, "structure_is_from": "the Materials Project"}], "energy_above_that_mixture_meV_per_atom": 71}, "notes_on_the_results": {"notes": ["Through its 6 Cl, Na shares edges with 2 Ag, and corners with 2 Na (Na–Cl–Na 126°), 2 Ag and 4 Fe. Through its 5 Cl, Ag shares edges with 2 Na and 1 Fe, and corners with 2 Na and 2 Fe. Through its 4 Cl, Fe shares an edge with 1 Ag, and corners with 4 Na and 2 Ag.", "Occupations of the d shells' natural orbitals, out of 1 for each spin, with U = 2.5 eV on Fe: Fe, majority 1.00 × 5 and minority 0.25 × 2, 0.24, 0.13, 0.12."]}, "run_times": {"relaxation_and_ground_state": ["The learned potential PET-OMat, first guess at the structure, which DFT may not use (16 atoms): 11 s on 4 vCPUs (Intel Xeon).", "r²SCAN+U+rVV10 single point, 19 runs (spin-polarised): from 8 s (16 atoms, 30 k-points) to 54 s (32 atoms, 24 k-points, light settings) on 16 vCPUs, summing to 6.5 min.", "r²SCAN+U+rVV10 single point, 7 runs (16 atoms, light settings): from 11 s (18 k-points) to 28 s (18 k-points, spin-polarised) on 4 vCPUs (Intel Xeon), summing to 2.3 min.", "r²SCAN+U+rVV10 relaxation, 2 runs (16 atoms, 30 k-points, spin-polarised): 7 s (2 steps) and 27 s (8 steps) on 16 vCPUs.", "r²SCAN+U+rVV10 single point with band energies, 3 runs (32 atoms, 48 k-points, spin-polarised): from 78 s (bands at 33 k-points) to 98 s (bands at 54 k-points) on 16 vCPUs (Intel Xeon), summing to 4.4 min.", "Together these used 3.2 vCPU-hours."]}}